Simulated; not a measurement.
{"formula": "FeAl", "space_group": "P4/mmm", "property": "Raman spectrum", "method": {"name": "harmonic modes at Γ, from force constants by displacements in r²SCAN", "program": "The DFT code, with our own scripts for the modes and their symmetries", "known_error": "In our tests on 8 metals, half of 23 measured Raman lines were met within 2.1%, but three were 13 to 15% off."}, "notes": ["Scattering by magnons is left out.", "The k-points can move a metal's low modes far: in our tests a denser mesh raised one by half in one metal, and made a large imaginary one real in another.", "The remaining notes are on the crystal's structure and ground state.", "A real form can lie above another if it is made at high pressure or temperature. DFT can also misrank two forms, as r²SCAN puts rutile above anatase, and hcp Co above bcc.", "r²SCAN puts the magnetic metals Cr, Fe and Co too low in energy beside many of their compounds, so one that has been made can seem unstable, most of all where that element is among its competing phases.", "r²SCAN can give a metal moments that are too large, or that the real one lacks, and can choose the wrong order."], "values": {"lines_allowed_by_symmetry": 0, "strongest_line_cm-1": null, "strongest_line_percent_of_area": null, "strongest_line_efficiency_1e-9_per_cm_per_sr": 0, "total_efficiency_1e-9_per_cm_per_sr": 0, "lines": [], "optical_modes_by_where_symmetry_allows_them": {"infrared": "A2u + Eu"}}, "structure": {"cell": {"a": 3.052, "c": 2.711}, "sites": [["Fe", "1a", 0, 0, 0], ["Al", "1d", 0.5, 0.5, 0.5]], "relaxed_in": "r²SCAN", "starting_structure": "a measured one from the Crystallography Open Database"}, "ground_state": {"method": "r²SCAN", "program": "dft", "energy_above_hull_meV_per_atom": 45, "magnetic_order": "antiferromagnetic"}, "notes_on_the_results": {"notes": ["There is no first-order Raman line. Weaker scattering by pairs of phonons isn't calculated.", "A separate calculation of its harmonic spectrum, by frozen waves, found no imaginary mode at its own wavevectors.", "The remaining notes are on the crystal's structure and ground state.", "The crystal's relaxation began in space group Pm-3m with 2 atoms in the primitive cell, and didn't keep that symmetry.", "Another structure of this formula, one built by analogy with a form of FeGa, in space group R-3m, lies 34 meV per atom below the crystal."]}, "run_times": {"this_property": ["r²SCAN finite-difference Γ-point phonons with their ground state (4 atoms, 3,872 k-points, spin-polarised): 2.2 min on 16 vCPUs (AMD EPYC)."]}}